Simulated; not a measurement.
{"series": "WOF*, on the clean faces of conductors", "what_changes": "the face", "about": "These values are gathered from the members' own records, and the series may have further members that aren't given here. A pair of members is compared in the methods that have both. The methods disagree on it if two put it in opposite orders, each by more than any stated margin, and it's otherwise too close to tell if one is within that margin. Signs are counted likewise. A percentage is null where the mean size is within the margin. Agreement between methods doesn't show that they're right.", "quantities": [{"quantity": "the energy of WOF(g) → WOF*, in eV", "methods_and_checks": ["Plane-wave PAW DFT. rev-vdW-DF2 made the structures and vibrations, from starts that learned potentials proposed, and r²SCAN+rVV10, optB88-vdW and RPBE are single points on those structures. optB88-vdW is close kin to rev-vdW-DF2, so their agreement shows little, and RPBE has no dispersion, so it binds large fragments too weakly. A star marks what is adsorbed. Each fragment is alone in its cell on a clean face, where a film that grows is crowded and rough. Energies are electronic, with no zero-point energy unless they say so. Against 9 binding energies of H, O and small molecules on Ru, Rh and Ir, derived from measurements, the mean absolute error was 0.33 eV (29% of the mean size) in rev-vdW-DF2, 0.49 (43%) in r²SCAN+rVV10, 0.33 (29%) in optB88-vdW and 0.29 (25%) in RPBE. In rev-vdW-DF2, all of them were too strong. RPBE's error is mostly that of NH₃ and two alkanes, which it binds too weakly or not at all. In rev-vdW-DF2, 7 differences between them of over 0.2 eV (0.61 on average) were 25% off, and 100% had the right sign. So rev-vdW-DF2 missed our pass mark (0.2 eV and 25%, with differences under 50% off and 85% right in sign). Trends between faces are barely tested. No measured case had a halogen, a precursor or a large ligand, or was on Mo or a compound. In all 26 whole reactions that were checked against tabulated enthalpies (of metal halides, carbonyls and RuO₄), all four methods put the way from the gaseous precursor to the film too far uphill, by a mean 1.6 to 1.9 eV a molecule (47% to 57% of the mean size). Their spread doesn't show this error, and how it's shared among the steps is unknown."], "members": [{"member": "W(110)", "rev-vdW-DF2": -6.38, "r²SCAN+rVV10": -6.5, "optB88-vdW": -6.3, "RPBE": -5.33}, {"member": "tetragonal WSi₂(112)", "rev-vdW-DF2": -5.93, "r²SCAN+rVV10": -6.12, "optB88-vdW": -5.79, "RPBE": -4.93}], "agreement": {"margin": 0.05, "all methods but RPBE": {"on_each_member's_sign": {"agree": 2, "disagree": 0}, "on_each_pair's_order": {"agree": 1, "disagree": 0}}, "all methods": {"on_each_member's_sign": {"agree": 2, "disagree": 0}, "on_each_pair's_order": {"agree": 1, "disagree": 0}}, "r²SCAN+rVV10 against rev-vdW-DF2": {"on_each_member's_sign": {"agree": 2, "disagree": 0}, "on_each_pair's_order": {"agree": 1, "disagree": 0}, "mean_difference": -0.155, "mean_absolute_difference_as_percent_of_the_mean_size": 2.5, "mean_absolute_difference_in_changes_between_members_as_percent_of_their_mean_size": 15.6}, "optB88-vdW against rev-vdW-DF2": {"on_each_member's_sign": {"agree": 2, "disagree": 0}, "on_each_pair's_order": {"agree": 1, "disagree": 0}, "mean_difference": 0.11, "mean_absolute_difference_as_percent_of_the_mean_size": 1.8, "mean_absolute_difference_in_changes_between_members_as_percent_of_their_mean_size": 13.3}, "RPBE against rev-vdW-DF2": {"on_each_member's_sign": {"agree": 2, "disagree": 0}, "on_each_pair's_order": {"agree": 1, "disagree": 0}, "mean_difference": 1.02, "mean_absolute_difference_as_percent_of_the_mean_size": 16.7, "mean_absolute_difference_in_changes_between_members_as_percent_of_their_mean_size": 11.1}}}]}